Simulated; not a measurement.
{"formula": "CrFe2Co", "space_group": "P4/mmm", "property": "plasma frequency and Fermi velocity", "method": {"name": "r²SCAN", "program": "The DFT code and BoltzTraP2 26.3.1", "known_error": "In our tests on 28 metals, its plasma frequencies missed the measured ones by 13% in the median and were mostly too high, most of all in the magnets Fe and FeSn, at 1.7 and 2.6 times the measured."}, "notes": ["BoltzTraP2 interpolated the bands from 384 irreducible k-points. The sums over the Fermi surface are at 300 K, without spin–orbit coupling. The plasma frequency is Drude's, unscreened. All electrons are taken to have one mean free path λ, which isn't calculated. Correlations that make electrons heavier are left out.", "These are the figures of the magnetic order that is given, and can change much with that order.", "The remaining notes are on the crystal's structure and ground state.", "r²SCAN puts the magnetic metals Cr, Fe and Co too low in energy beside many of their compounds, so one that has been made can seem unstable, most of all where that element is among its competing phases.", "r²SCAN can give a metal moments that are too large, or that the real one lacks, and can choose the wrong order."], "values": {"plasma_frequency_eV": 4.43, "rms_fermi_velocity_1e5_m_per_s": 3.77, "resistivity_times_mean_free_path_1e-16_ohm_m2": 10.6, "lowest_plasma_frequency_eV": 3.59, "highest_plasma_frequency_eV": 4.8, "resistivity_times_mean_free_path_along_best_axis_1e-16_ohm_m2": 8.45, "resistivity_times_mean_free_path_along_worst_axis_1e-16_ohm_m2": 21.4, "spin_polarisation_of_current_percent": -49}, "structure": {"cell": {"a": 3.646, "c": 3.525}, "sites": [["Cr", "1a", 0, 0, 0], ["Fe", "2e", 0, 0.5, 0.5], ["Co", "1c", 0.5, 0.5, 0]], "relaxed_in": "r²SCAN", "starting_structure": "a calculated one from the Alexandria database"}, "ground_state": {"method": "r²SCAN", "program": "dft", "energy_above_hull_meV_per_atom": 224, "magnetic_order": "ferrimagnetic"}, "notes_on_the_results": {"notes": ["The plasma frequency is 4.80 eV in the ab plane and 3.59 along c, with a root mean square of 4.43.", "The resistivity times λ is 8.45 × 10⁻¹⁶ Ω m² in the ab plane and 21.4 along c, with a harmonic mean of 10.6.", "The mean plasma frequency is 2.24 eV for the majority spin and 3.83 eV for the minority spin, which add in squares. In these sums the two spins have 0.03 and 0.59 states per eV and atom, with root-mean-square velocities of 8.21 and 3.35 × 10⁵ m/s. With one relaxation time, the current's spin polarisation is 49%, in favour of the minority spin."]}, "run_times": {"this_property": ["r²SCAN single point with band energies (4 atoms, 4,212 k-points, bands at 150 k-points, spin-polarised): 26 s on 4 vCPUs (AMD EPYC).", "r²SCAN single point with band energies, 2 runs (4 atoms, 4,212 k-points, spin-polarised): 11 s (bands at 384 k-points) and 13 s (bands at 320 k-points) on 16 vCPUs (AMD EPYC).", "BoltzTraP2, band interpolation and Boltzmann transport, 2 runs (4 atoms, 9 bands): 22 s (384 irreducible k-points) and 26 s (150 irreducible k-points) on 4 vCPUs (AMD EPYC).", "Together these used 11 vCPU-minutes."]}}